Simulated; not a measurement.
{"guest": "S", "face": "TiN(100)", "about": "S in place of Ti, from the face inwards. That bears on whether it gathers at the face of a growing film of TiN, or is buried in it.", "method": "Plane-wave PAW DFT in VASP 6.6.1, with its usual datasets at 450 eV. rev-vdW-DF2 made the structures, from the proposals of the learned potential PET-MAD. RPBE, BEEF-vdW and r²SCAN+rVV10 are single points on those, with all lengths scaled to each one's own lattice. The face is an ideal one, in a small cell with no other defect, and energies are electronic unless they say otherwise. The slab is Ti48N48, 10.6 Å thick with its lowest 32 atoms held, in a cell of 0.72 nm² by 24.1 Å. Its k-mesh is 3×3 for structures and 4×4 shifted for energies, which are extrapolated from a Gaussian smearing of 0.2 eV, and have a dipole correction. The slab's runs have no spin, and each state was tested for a magnet from one start in rev-vdW-DF2. Against rev-vdW-DF2's, lengths are +1.1% in RPBE, +0.6% in BEEF-vdW, +0.0% in r²SCAN+rVV10. The guest is counted from H2S less H2, in the gas, and the atom that it replaces from solid Ti, which needn't be in equilibrium with this compound.", "search": "One Ti atom was replaced in each of 3 of its planes. At each site, PET-MAD relaxed 32 starts up to 1.5 Å off the site, and DFT the lowest one or two that stayed within 2.4 Å of it and left the other atoms on theirs. Any structure in which whole planes of the film had slid was set aside, even if lower, since these values are for the unfaulted film. The guest may be lower between the atoms, on top of the face, or where a neighbour has filled the site, none of which is sought here, and nor is any barrier.", "known_errors": ["Our check against measurements, mostly quoted ones, had only lone atoms in pure metals, with no halogen and only two on a lattice site. It added the interstitials' zero-point energies. For the deepest H's energy against the enthalpy of solution in the bulk, in 14 cases (H), rev-vdW-DF2 was off by a mean 0.11 eV (24% of their mean size), and by 21% in the changes between them, which met our mark. The first figure is 42% in RPBE, 52% in BEEF-vdW and 23% in r²SCAN+rVV10. For the face's state against the deepest, beside the enthalpy of segregation, in 15 cases (C, S, Si and H), rev-vdW-DF2 was off by a mean 0.29 eV (23% of their mean size), and by 56% in the changes between them, which missed our mark. The first figure is 25% in RPBE, 25% in BEEF-vdW and 30% in r²SCAN+rVV10. Those on a lattice site were off by 0.70 eV (50%) and 0.75 eV (79%), against measurements that we had marked beforehand as weak.", "In random samples, the differences between a case's states and tops moved by a mean 0.01 eV (1% of their mean size) and at most 0.10 eV, in 174 cases, with two more k-points each way in rev-vdW-DF2. Lone atoms' formation energies then moved by a mean 0.01 eV (1% of their mean size) and at most 0.14 eV, in 171 cases. The Bader charges' grid wasn't tested.", "Our DFT code, a second code with its own datasets, differed on the energies between states and tops by a mean 0.02 eV (1% of their mean size) and at most 0.14 eV, in 122 cases, and in r²SCAN+rVV10 by a mean 0.02 eV (1% of their mean size) and at most 0.15 eV, in 122 cases. It didn't repeat the formation energies.", "On lattice sites, a larger slab moved those differences in rev-vdW-DF2 by a mean 0.11 eV (13% of their mean size) and at most 0.53 eV, in 18 cases, and the formation energies by a mean 0.09 eV (5% of their mean size) and at most 0.59 eV, in 20 cases.", "Between the atoms, a larger slab moved those differences in rev-vdW-DF2 by a mean 0.08 eV (4% of their mean size) and at most 0.37 eV, in 9 cases, and the formation energies by a mean 0.05 eV (4% of their mean size) and at most 0.20 eV, in 9 cases.", "With three times the starts, on the same potential, 1 of 119 states and 1 of 15 tops were new or over 0.05 eV lower."], "sites": [{"site_under_the_outermost_atoms_Å": 0.2, "the_guest_lies": "beside or over the vacancy, rather than in it", "formation_energy_eV": {"rev-vdW-DF2": 4.75, "RPBE": 4.78, "BEEF-vdW": 4.53, "r²SCAN+rVV10": 4.91, "range": "0.38 eV, 8% of their mean size", "signs": "agree"}, "energy_over_that_at_4.2_Å_eV": {"rev-vdW-DF2": -2.87, "RPBE": -2.91, "BEEF-vdW": -2.88, "r²SCAN+rVV10": -2.88, "range": "0.04 eV, 1% of their mean size", "signs": "agree"}, "in_rev-vdW-DF2": {"move_off_the_site_Å": 1.62, "height_over_the_clean_face's_outermost_atoms_Å": 0.99, "nearest_neighbours_Å": {"N": [1.74, 1.74], "Ti": [2.35]}, "bader_charge_e": 0.52, "largest_move_of_a_film_atom_Å": 0.2, "it_and_its_neighbours_Å": "S 0.00 0.00 0.99; N -0.78 -1.21 0.00; N 1.21 0.78 0.00; Ti 1.45 -1.45 -0.16"}}, {"site_under_the_outermost_atoms_Å": 2.2, "the_guest_lies": "beside or over the vacancy, rather than in it", "formation_energy_eV": {"rev-vdW-DF2": 7.74, "RPBE": 7.77, "BEEF-vdW": 7.52, "r²SCAN+rVV10": 7.97, "range": "0.45 eV, 6% of their mean size", "signs": "agree"}, "energy_over_that_at_4.2_Å_eV": {"signs": "agree"}, "in_rev-vdW-DF2": {"move_off_the_site_Å": 0.93, "height_over_the_clean_face's_outermost_atoms_Å": -2.53, "nearest_neighbours_Å": {"N": [1.72, 2.1], "Ti": [2.28, 2.41, 2.41]}, "bader_charge_e": 0.08, "largest_move_of_a_film_atom_Å": 0.62, "it_and_its_neighbours_Å": "S 0.00 0.00 -2.53; N 1.41 0.00 -1.55; N -0.93 0.00 -4.41; Ti 1.30 0.00 -4.40; Ti 1.23 -2.04 -2.16; Ti 1.23 2.04 -2.16"}}, {"site_under_the_outermost_atoms_Å": 4.2, "the_guest_lies": "in the site", "formation_energy_eV": {"rev-vdW-DF2": 7.61, "RPBE": 7.69, "BEEF-vdW": 7.41, "r²SCAN+rVV10": 7.79, "range": "0.38 eV, 5% of their mean size", "signs": "agree"}, "in_rev-vdW-DF2": {"move_off_the_site_Å": 0.65, "height_over_the_clean_face's_outermost_atoms_Å": -3.6, "nearest_neighbours_Å": {"N": [2.15, 2.37, 2.37, 2.37, 2.37], "Ti": [2.4, 2.4, 2.4, 2.4]}, "bader_charge_e": -0.42, "largest_move_of_a_film_atom_Å": 0.69, "it_and_its_neighbours_Å": "S 0.00 0.00 -3.60; N 0.00 0.00 -1.45; N 2.25 0.00 -4.33; N 0.00 2.25 -4.33; N 0.00 -2.25 -4.33; N -2.25 0.00 -4.33; Ti 1.95 0.00 -2.20; Ti 0.00 1.95 -2.20; Ti 0.00 -1.95 -2.20; Ti -1.95 0.00 -2.20"}}], "doubts": ["Some of these results are doubtful; see the notes after them."], "notes_on_the_results": {"doubts": ["The state at 0.2 Å may be a magnet, as its test with spin gave no usable energy.", "The state at 0.2 Å isn't the lowest that was found. A structure with the guest over 2.4 Å from the site lies 1.29 eV lower, in rev-vdW-DF2 on the structures' mesh, and such structures weren't sought for themselves.", "The state at 2.2 Å may be a magnet, as its test with spin gave no usable energy.", "The state at 2.2 Å isn't the lowest that was found. A structure with the guest over 2.4 Å from the site lies 5.03 eV lower, in rev-vdW-DF2 on the structures' mesh, and such structures weren't sought for themselves."]}, "run_times": ["rev-vdW-DF2 single points on a crystal at several volumes in VASP, 2 runs (2 atoms): 486 to 539 s each on 16 vCPUs (AMD EPYC).", "RPBE single points on a crystal at several volumes in VASP, 2 runs (2 atoms): 38 to 63 s each on 16 vCPUs (AMD EPYC).", "BEEF-vdW single points on a crystal at several volumes in VASP, 2 runs (2 atoms): 399 to 542 s each on 16 vCPUs (AMD EPYC).", "r²SCAN+rVV10 single points on a crystal at several volumes in VASP, 2 runs (2 atoms): 128 to 160 s each on 16 vCPUs (AMD EPYC).", "a search with the learned potential PET-MAD, 4 runs (96 atoms): 50 to 164 s each on 16 vCPUs (AMD EPYC, Intel Xeon).", "rev-vdW-DF2 relaxation of a slab in VASP, with the learned potential PET-MAD choosing the steps, 9 runs (96 atoms): 2,058 to 12,251 s each on 16 vCPUs (AMD EPYC, Intel Xeon).", "rev-vdW-DF2 single point on a slab in VASP, with Bader's charges by critic2, 4 runs (96 atoms): 1,274 to 1,719 s each on 16 vCPUs (AMD EPYC).", "RPBE, BEEF-vdW and r²SCAN+rVV10 single points on a slab in VASP, 4 runs (96 atoms): 5,014 to 8,413 s each on 16 vCPUs (AMD EPYC, Intel Xeon).", "rev-vdW-DF2 test for spin in VASP, 4 runs (96 atoms): 12,611 to 16,799 s each on 16 vCPUs (AMD EPYC, Intel Xeon).", "rev-vdW-DF2 relaxation of a molecule, and its single points in four functionals, in VASP, 2 runs (2 to 3 atoms): 132 to 206 s each on 16 vCPUs (AMD EPYC)."]}